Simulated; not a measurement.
{"formula": "Ce3NS3", "space_group": "Pnma", "property": "relaxed structure and formation energy", "method": {"name": "r²SCAN", "program": "dft", "known_error": "On compounds other than oxides and halides in our tests, it missed measured formation enthalpies by 0.06 eV per atom and volumes by 1.6% on average."}, "notes": ["The hull is built from a list of measured and predicted phases of these elements, in the same method. Most of those were relaxed by a learned potential and then loosely by DFT, which in a few left the potential's cell as it was.", "The states at the Fermi level are averaged over about 0.1 eV.", "A label such as Ce1 counts that element's sites, in the structure's order.", "The formation energy is relative to fcc Ce, N₂ molecules and orthorhombic S₈.", "Our list of phases has no other structure of this formula, so none was compared.", "r²SCAN leaves the 4f electron of trivalent Ce at the Fermi level, which can make an insulator a metal. A partly filled 4f shell has several states in r²SCAN, and a calculation can end in one that is up to 0.1 eV per atom above the lowest.", "r²SCAN can give a metal moments that are too large, or that the real one lacks, and can choose the wrong order.", "The moment on Ce is the spin alone, without the orbital moment, which opposes the spin and is usually larger."], "caution": "Some of these results are doubtful; see the notes after them.", "values": {"formation_energy_eV_per_atom": -2.281, "energy_above_hull_meV_per_atom": 0, "cohesive_energy_eV_per_atom": 5.93, "band_gap_eV": 0.0, "states_at_fermi_level_per_eV_per_atom": 0.34, "unenhanced_sommerfeld_coefficient_mJ_per_K2_per_mol_of_atoms": 0.8, "density_g_per_cm3": 5.41, "volume_Å3_per_atom": 23.24, "magnetic_order": "ferromagnetic", "kind_of_order_is_decided_in_this_method": false, "net_moment_μB_per_formula_unit": 2.99, "dimensions_of_bonding": 3, "is_polar": false, "nearest_neighbours_Å": {"Ce–N": 2.28, "Ce–S": 2.86}, "neighbours": {"Ce1": "2 N at 2.40 Å (116° apart) and 5 S at 2.91 to 3.20 Å [1 more S at 3.83 Å]", "Ce2": "1 N at 2.28 Å, 6 S (5 at 2.86 to 3.07 and 1 at 3.79 Å) and 1 Ce at 3.57 Å", "Ce3": "1 N at 2.34 Å and 6 S (2 at 2.87, 2 at 2.98 and 2 at 3.15 Å)", "N": "4 Ce (1 at 2.28, 1 at 2.34 and 2 at 2.40 Å)", "S1": "6 Ce at 2.88 to 3.20 Å", "S2": "5 Ce (2 at 2.86, 1 at 2.91 and 2 at 2.98 Å)", "S3": "6 Ce (5 at 2.87 to 3.08 and 1 at 3.79 Å)"}, "lowest_mixture_of_other_formulas": [{"formula": "Ce4N2S3", "space_group": "Pnnm", "share_of_atoms": 0.643, "formation_energy_eV_per_atom": -2.166, "structure_is_by_analogy": true}, {"formula": "Ce2S3", "space_group": "Pnma", "share_of_atoms": 0.357, "formation_energy_eV_per_atom": -2.422, "structure_is_from": "the Materials Project"}], "energy_above_that_mixture_meV_per_atom": -24}, "structure": {"cell": {"a": 12.252, "b": 4.061, "c": 13.082}, "sites": [["Ce", "4c", 0.0394, 0.25, 0.1507], ["Ce", "4c", 0.0847, 0.25, 0.6268], ["Ce", "4c", 0.2242, 0.25, 0.8668], ["N", "4c", 0.0485, 0.25, 0.7976], ["S", "4c", 0.0812, 0.25, 0.3924], ["S", "4c", 0.2705, 0.25, 0.2003], ["S", "4c", 0.3623, 0.25, 0.499]], "relaxed_in": "r²SCAN", "before_relaxation": {"source": "a calculated one from the Materials Project", "space_group": "Pnma", "cell": {"a": 12.103, "b": 4.084, "c": 13.035}, "sites": [["Ce", "4c", 0.0345, 0.25, 0.1524], ["Ce", "4c", 0.0932, 0.25, 0.6255], ["Ce", "4c", 0.2296, 0.25, 0.8692], ["N", "4c", 0.0533, 0.25, 0.7976], ["S", "4c", 0.0742, 0.25, 0.3934], ["S", "4c", 0.2663, 0.25, 0.2049], ["S", "4c", 0.3579, 0.25, 0.5024]]}}, "notes_on_the_results": {"notes": ["DFT reaches this structure both by itself and after a learned potential has taken the relaxation's first steps. No distortion of lower symmetry was looked for, except any that an order of spins or orbitals brings, so the crystal may be unstable against one.", "Through its 2 N and 5 S, Ce1 shares edges with 13 Ce, and corners with 4 Ce. Through its 1 N and 6 S, Ce2 shares a face with 1 Ce, edges with 11 Ce, and corners with 6 Ce. Through its 1 N and 6 S, Ce3 shares faces with 3 Ce, edges with 8 Ce, and corners with 6 Ce.", "The magnetic order is undecided, since the lowest states are too close to rank with confidence."]}, "run_times": {"relaxation_and_ground_state": ["The learned potential PET-MAD, first guess at the structure, which DFT may not use (28 atoms): 20 s on 4 vCPUs (AMD EPYC).", "r²SCAN single point, 2 runs (28 atoms, 20 k-points, spin-polarised): 7.2 to 8.6 min each on 4 vCPUs (AMD EPYC).", "r²SCAN single point, 66 runs: from 68 s (28 atoms, 84 k-points, light settings) to 86 min (28 atoms, 84 k-points, spin-polarised, light settings) on 16 vCPUs (AMD EPYC), summing to 28 h.", "r²SCAN single point, 3 runs (28 atoms, spin-polarised): from 17 min (84 k-points, light settings) to 31 min (144 k-points) on 32 vCPUs (AMD EPYC), summing to 73 min.", "r²SCAN relaxation, 4 runs (28 atoms, spin-polarised): from 6.0 min (24 k-points, 5 steps) to 34 min (144 k-points, 4 steps) on 16 vCPUs (AMD EPYC), summing to 72 min.", "r²SCAN relaxation (28 atoms, 144 k-points, spin-polarised, 7 steps): 57 min on 32 vCPUs (AMD EPYC).", "r²SCAN single point, with its SCF unconverged, 4 runs (28 atoms, spin-polarised): from 14 min (84 k-points, light settings) to 20 min (144 k-points) on 16 vCPUs (AMD EPYC), summing to 64 min.", "r²SCAN single point with band energies, 2 runs (28 atoms, 144 k-points, spin-polarised): 9.8 min (bands at 4 k-points) and 17 min (bands at 94 k-points) on 16 vCPUs (AMD EPYC).", "Together these used 555 vCPU-hours."]}}